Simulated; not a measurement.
{"formula": "MgCd3S4", "space_group": "P-43m", "property": "point defect", "of": {"defect": "N on S's site"}, "method": {"name": "r²SCAN+rVV10 supercell at one k-point, searched from several starting structures in PBEsol, corrected for its size, and set against HSE06's band edges", "program": "VASP 6.6.1, with our DFT code for the band edges and the permittivity, and pydefect 0.10.1 for the correction", "known_error": "Twenty-four acceptors' levels were 0.26 eV from measured ones on average, and mostly too deep; formation energies were 0.5 eV off for Schottky and Frenkel pairs, nearly all in halides, and a like calculation of neutral oxygen vacancies was 0.8 eV off."}, "notes": ["Charges from +3 to −1 were calculated, in a supercell of 48 atoms whose images lie 10.0 Å apart. There, at one mean-value k-point, away from Γ, VASP relaxed 19 defect structures with PBEsol, and then, with r²SCAN+rVV10, the best at each charge that the defect held. A relaxation stops, often at its first step in the second functional, once it is predicted to gain under 4 meV more in the first or 8 meV in the second, and that gain is counted. One that runs out of steps may have up to 50 meV left. The size correction (after Kumagai and Oba) uses a static permittivity of 8.1.", "N₂ is taken as no richer than at 1000 K and 1 bar, and all else is at 0 K.", "The remaining notes are on the crystal's structure and ground state.", "The gap in r²SCAN+rVV10 is typically 20 to 30% too narrow, by our tests."], "caution": "Some of these results are doubtful; see the notes after them.", "values": {"host_band_gap_eV": 2.7, "stable_charges": null, "transition_levels": [{"charges": "+2/+1", "above_valence_band_eV": null, "below_conduction_band_eV": null}, {"charges": "+1/0", "above_valence_band_eV": null, "below_conduction_band_eV": null}, {"charges": "0/-1", "above_valence_band_eV": null, "below_conduction_band_eV": null}], "formation_energy_with_fermi_level_at_valence_band_top_eV": {"+3": null, "+2": null, "+1": null, "0": 3.35, "-1": 4.17}, "formation_energy_with_fermi_level_in_mid_gap_eV": 2.82, "growth_for_these_energies": {"favours_the_defect": "most", "chemical_potentials_from_elements_at_0_K_eV": {"N": -1.03, "S": -1.57}, "in_equilibrium_with": ["the phases into which the crystal would decompose, in its place", "elemental Cd", "N₂ gas at 1000 K and 1 bar", "solid CdS from the Materials Project"]}, "unpaired_electrons": {"+2": null, "+1": null, "0": 1, "-1": 0}, "capture_of_a_carrier": {"charge_before": 0, "captures": "electron", "zero_phonon_line_eV": 1.88, "relaxation_energy_eV": null, "mean_phonon_energy_meV": null, "huang_rhys_factor": null, "classical_barrier_to_nonradiative_capture_eV": null, "emission_peak_if_radiative_eV": null, "emission_width_at_300_K_eV": null}}, "structure": {"cell": {"a": 5.798}, "sites": [["Mg", "1a", 0, 0, 0], ["Cd", "3c", 0, 0.5, 0.5], ["S", "4e", 0.2435, 0.2435, 0.2435]], "relaxed_in": "r²SCAN+rVV10", "starting_structure": "a calculated one from the Alexandria database"}, "ground_state": {"method": "r²SCAN+rVV10", "program": "our DFT code", "energy_above_hull_meV_per_atom": 17, "magnetic_order": "none"}, "notes_on_the_results": {"notes": ["Aligned by the mean electrostatic potential, HSE06's valence-band top lies 0.38 eV below r²SCAN+rVV10's, and its conduction-band bottom 0.22 eV above r²SCAN+rVV10's, whose gap is 2.09 eV with the supercell's settings. Unless it is said below, a deep level stays put while those edges move, so its depth changes by that edge's shift.", "At a charge of −1, it has 1 Mg at 2.00 Å and 3 Cd at 2.17 Å, where S had 1 Mg at 2.45 Å and 3 Cd at 2.53 Å. At a charge of 0, with one unpaired electron and 67% of the atoms' spin on one N, it has 1 Mg at 2.06 Å and 3 Cd at 2.23 to 2.26 Å, where S had 1 Mg at 2.45 Å and 3 Cd at 2.53 Å. At a charge of +2, with one unpaired electron and 68% of the atoms' spin on one N, it has 1 S at 1.66 Å, 1 Mg at 2.04 Å and 1 Cd at 2.27 Å, where S had 1 Mg at 2.45 Å and 3 Cd at 2.53 Å (of which 2 Cd are now 3.52 to 4.50 Å away), and lies 1.5 Å off the site, and one S atom has moved 1.0 Å towards the defect's site.", "At a charge of +1 it or the atoms near it can rearrange, but the best such structure that was found didn't come out stable: it has 1 S at 1.77 Å, 1 Mg at 2.04 Å and 2 Cd at 2.26 Å, where S had 1 Mg at 2.45 Å and 3 Cd at 2.53 Å (of which 1 Cd is now 4.33 Å away), and lies 1.2 Å off the site, and one S atom has moved 1.1 Å towards the defect's site.", "These energies put the crystal 17 meV per atom above its competing phases of other formulas, which is within the functional's error, so it is taken as level with them, which narrows the chemical potentials' range or fixes them.", "At a charge of 0 the defect can capture an electron from the conduction-band bottom, which frees 1.88 eV. The energy that the atoms then give to phonons is too sensitive to the small forces that were left on the initial structure, so it isn't given, and nor is what follows from it. Any error in HSE06's gap passes into these energies.", "Where this defect's charge is +3, +2 or +1, an atom has left its site, or a carrier lies some way off, so the defect has no clear centre. The size correction's point charge is then put at whichever of several places, among the defect's parts, makes the correction largest. One point charge describes so extended a defect only roughly, so those energies and their levels are less sure.", "The closed shell at a charge of +1 came out unstable beside a stable open one, from whose structure it wasn't started. So a lower form or spin of it may have been missed, and its energy and levels aren't settled.", "Only the nearest neighbours are listed, so longer bonds may be left out. HSE06 often makes so wide a gap too narrow, by a few tenths of an eV or, in the widest, by over 2 eV, so levels may lie further from one edge or both than is given, and one just inside the true gap may be missed. The edges' error also passes into the formation energies of charged states, and of those with a shallow or localised carrier.", "With two or more holes, this defect may have a lower structure than the search found, since the atoms around it can then bond or move in more ways than were tried. So the values that this is likeliest to change aren't given, and the others are for the structures that were found."]}, "run_times": {"this_property": ["Our DFT code, r²SCAN single point, 2 runs (8 atoms): 6 s (54 k-points) and 8 s (256 k-points) on 4 vCPUs (AMD EPYC).", "Our DFT code, r²SCAN single point with band energies, 3 runs (8 atoms): from 7 s (54 k-points, bands at 2 k-points) to 9 s (54 k-points, bands at 19 k-points) on 4 vCPUs (AMD EPYC), summing to 24 s.", "Our DFT code, HSE06 single point (8 atoms, 54 k-points): 14 s on 16 vCPUs (AMD EPYC).", "Our DFT code, r²SCAN DFPT Γ-point phonons, permittivity and Born charges with their ground state (8 atoms, 5×5×5 k-mesh, further k-points of its own for the field's response): 25 s on 16 vCPUs (AMD EPYC).", "pydefect, finite-size charge corrections, 23 runs: 2 to 3 s each on 4 vCPUs (AMD EPYC), summing to 47 s.", "Its runs, timed or not, include those on the perfect crystal, and any on an element, but not those behind its hull of competing phases."]}}